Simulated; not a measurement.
{"formula": "Mn2(SO4)(OH)2", "space_group": "C2/c", "property": "magnetocrystalline anisotropy and orbital moments", "method": {"name": "r²SCAN with spin–orbit coupling, by second variation with a local stand-in for r²SCAN's exchange–correlation kernel in the spins' response", "program": "dft", "known_error": "On insulators with first-row d³ or high-spin d⁵ ions in our tests, it missed the measured anisotropy by up to 0.35 meV per magnetic atom."}, "notes": ["Spin–orbit coupling is added to the collinear state by second variation. In r²SCAN the spin moments within atomic spheres are Mn ±4.18 μB. This calculation leaves out the U, so its moments and gap differ from the ground state's. Without spin–orbit coupling, and on a rough k-mesh, the gap is about 3.2 eV.", "The finest k-mesh has 192 points, with 250 empty bands and a smearing of 0.05 eV.", "The anisotropy is for 0 K, and includes the dipolar energy.", "The remaining notes are on the crystal's structure and ground state.", "In our tests on oxides of divalent Mn or Ni, the gap in r²SCAN with a U was mostly too narrow, by up to 1.8 eV.", "r²SCAN+U can choose the wrong magnetic order, or give one to a crystal that really has none."], "structure": {"cell": {"a": 11.275, "b": 7.486, "c": 6.138, "beta": 115.2}, "sites": [["Mn", "8f", 0.2509, 0.0975, 0.3187], ["H", "8f", 0.0921, 0.3619, 0.1959], ["S", "4e", 0, 0.8136, 0.25], ["O", "8f", 0.0482, 0.2981, 0.6066], ["O", "8f", 0.1092, 0.0712, 0.9149], ["O", "8f", 0.1855, 0.3668, 0.298]], "relaxed_in": "r²SCAN+U (U = 1.7 eV on Mn)", "starting_structure": "a measured one from the Crystallography Open Database"}, "values": {"anisotropy_constant_MJ_per_m3": 0.17, "anisotropy_energy_meV_per_magnetic_atom": 0.063, "easy_axis": "[101]", "direction_is_clear_of_the_known_error": false}, "ground_state": {"method": "r²SCAN+U", "program": "dft", "energy_above_hull_meV_per_atom": 0, "magnetic_order": "antiferromagnetic"}, "notes_on_the_results": {"notes": ["In the calculated order, spins are parallel out to 3.19 Å, and opposed in all of the Mn–Mn pairs at 3.40 Å and in all at 3.83 Å. The real crystal's pattern can be another.", "The easiest direction comes out as [101]. Spins along b cost 0.063 meV per magnetic atom more, and along [−0.08 0 1], the hardest, 0.064. The barrier between the first two is K = 0.173 MJ/m³. In our tests on insulators semilocal functionals have missed by as much as this K, so which direction is easiest is in some doubt.", "In meV per magnetic atom, the energy along b less that along [101] is made of +0.017 from spin–orbit coupling in second variation and +0.047 from the dipolar fields of every atom's moment, an anion's too (without a sample's shape). Half the change in each element's spin–orbit energy is Mn +0.007, H +0.000, S +0.001, O +0.008. That splits what two elements cause together equally between them, and would add up to the first part if second order were exact.", "Orbital moments within atomic spheres are all under 0.002 μB."]}, "run_times": {"this_property": ["r²SCAN single point with force-theorem magnetic anisotropy, 2 runs (44 atoms, 24 k-points, spin-polarised): 80 s and 4.7 min (192-point k-mesh for the non-self-consistent bands) on 16 vCPUs (AMD EPYC).", "pymatgen, Ewald sums of magnetic dipoles: 1 s on 4 vCPUs (AMD EPYC).", "Together these used 97 vCPU-minutes."]}}